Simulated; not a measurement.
{"formula": "ZrO2", "space_group": "C2/m", "property": "relaxed structure and formation energy", "method": {"name": "r²SCAN", "program": "dft", "known_error": "On oxides and halides in our tests, it missed measured formation enthalpies by 0.07 eV per atom and volumes by 1% on average. Its competing phases and elements may have used any of our builds. Put on one zero, their energies agreed within 0.13 meV per atom in nine of ten, but about one magnetic run in fifty ended in another state."}, "notes": ["A learned potential took the relaxation's first steps, and DFT finished it. No distortion of lower symmetry was looked for, except any that an order of spins or orbitals brings, so the crystal may be unstable against one.", "The hull is built from a list of measured and predicted phases of these elements, in the same method. Most of those were relaxed by a learned potential and then loosely by DFT, which in a few left the potential's cell as it was.", "In our tests the cohesive energies of 22 transition metals missed by 0.4 eV per atom on average, and a compound carries its elements' errors in proportion.", "A label such as Zr1 counts that element's sites, in the structure's order.", "The formation energy is relative to ω-Zr (lower in r²SCAN than its usual form) and O₂ molecules.", "The gap in r²SCAN is typically 20 to 30% too narrow, by our tests."], "caution": "Some of these results are doubtful; see the notes after them.", "structure": {"cell": {"a": 6.146, "b": 8.927, "c": 5.739, "beta": 121.58}, "sites": [["Zr", "2a", 0, 0, 0], ["Zr", "4h", 0, 0.1827, 0.5], ["O", "4i", 0.1734, 0, 0.7692], ["O", "8j", 0.2039, 0.1705, 0.2866]], "relaxed_in": "r²SCAN", "before_relaxation": {"source": "a calculated one from the Alexandria database", "space_group": "C2/m", "cell": {"a": 6.228, "b": 9.017, "c": 5.804, "beta": 121.53}, "sites": [["Zr", "2a", 0, 0, 0], ["Zr", "4h", 0, 0.1829, 0.5], ["O", "4i", 0.1735, 0, 0.7694], ["O", "8j", 0.2039, 0.1706, 0.2865]]}}, "values": {"formation_energy_eV_per_atom": -3.614, "energy_above_hull_meV_per_atom": 128, "cohesive_energy_eV_per_atom": 7.4, "band_gap_eV": 4.59, "gap_is_direct": false, "least_direct_gap_eV": 5.0, "density_g_per_cm3": 4.58, "volume_Å3_per_atom": 14.9, "magnetic_order": "none", "dimensions_of_bonding": 3, "is_polar": false, "nearest_neighbours_Å": {"Zr–O": 2.05}, "neighbours": {"Zr1": "6 O (2 at 2.09 and 4 at 2.11 Å) [ZrO₆ octahedron, angles 78 to 102°]", "Zr2": "6 O (2 at 2.05, 2 at 2.11 and 2 at 2.17 Å)", "O1": "3 Zr (1 at 2.09 and 2 at 2.11 Å)", "O2": "3 Zr (1 at 2.05, 1 at 2.11 and 1 at 2.17 Å)"}, "shortest_distances_of_other_pairs_Å": {"Zr–Zr": 3.26}, "lowest_mixture_of_other_formulas": [{"formula": "Zr7O13", "space_group": "P-1", "share_of_atoms": 0.952, "formation_energy_eV_per_atom": -3.545, "structure_is_by_analogy": true}, {"formula": "O2", "space_group": "C2/m", "share_of_atoms": 0.048, "formation_energy_eV_per_atom": -0.028, "structure_is_from": "the Materials Project"}], "energy_above_that_mixture_meV_per_atom": -236}, "measured": ["Measured on ZrO2 (phase not stated): band gap 5.6 eV (nominal reported gap).", "Measured on ZrO2 (phase not stated): band gap 5.8 eV.", "Measured on ZrO2 (phase not stated): band gap 5.8 eV (gate oxide).", "Measured on ZrO2 (phase not stated): cohesive energy 7.7 eV per atom (heat of atomization, solid oxide).", "Measured on ZrO2 (phase not stated): cohesive energy 7.6 eV per atom.", "Measured on ZrO2 (monoclinic, P21/c): cohesive energy 7.63 eV per atom (atomization enthalpy at 298 K, thermochemical cycle).", "Measured on ZrO2 (phase not stated): density 5.8 g/cm³ (engineering ceramic).", "Measured on ZrO2 (baddeleyite, P21/c): density 5.89 g/cm³.", "Measured on ZrO2 (phase not stated): density 5.8 g/cm³ (ceramic, 298 K).", "Measured on ZrO2 (phase not stated): formation enthalpy -1100 kJ/mol (298 K).", "Measured on ZrO2 (phase not stated): formation enthalpy -1090 kJ/mol (298 K).", "Measured on ZrO2 (monoclinic, P21/c): formation enthalpy -258.1 kcal/mol.", "Measured on ZrO2 (monoclinic, P21/c): smallest direct gap 5.3 eV (electron energy loss spectroscopy).", "Measured on ZrO2 (P21/c): volume 11.72 Å³/atom (diffraction).", "Measured on ZrO2 (P21/c): volume 11.88 Å³/atom (diffraction)."], "notes_on_the_results": {"notes": ["Through its 6 O, Zr1 shares edges with 4 Zr, and corners with 4 Zr (Zr–O–Zr 155°). Through its 6 O, Zr2 shares edges with 5 Zr, and corners with 2 Zr (Zr–O–Zr 155°).", "The crystal lies 128 meV per atom above another structure of this formula, a measured one (COD 2300296) in space group P2_1/c. That structure has a formation energy of −3.742 eV per atom and 11.8 Å³ per atom, and is listed with 12 atoms in its primitive cell. On its own mesh of k-points, that structure's gap is 4.2 eV in r²SCAN.", "No moments survive from a start with parallel spins.", "The band gap is indirect, from Γ to the zone-boundary point k = (0, 1, 0). The least direct gap lies at the zone-boundary point k = (0, 1, 0). Here k is in the reciprocal axes of the conventional cell."]}, "run_times": {"relaxation_and_ground_state": ["The learned potential PET-MAD, first guess at the structure, which DFT may not use (9 atoms): 15 s on 4 vCPUs (AMD EPYC).", "r²SCAN single point, 2 runs (9 atoms): 12 s (72 k-points, spin-polarised) and 22 s (288 k-points) on 4 vCPUs (Intel Xeon).", "r²SCAN relaxation (9 atoms, 72 k-points, 5 steps): 11 s on 4 vCPUs (Intel Xeon).", "r²SCAN single point with band energies, 2 runs (9 atoms, 72 k-points): 11 s (bands at 10 k-points) and 16 s (bands at 150 k-points) on 4 vCPUs (Intel Xeon).", "Together these used 5.8 vCPU-minutes."]}}